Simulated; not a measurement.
{"formula": "KSiH3", "space_group": "Pnma", "property": "effective masses", "method": {"name": "r²SCAN without spin–orbit coupling or phonons, as the bare bands' conductivity masses, averaged over each edge's carriers at 300 K", "program": "The DFT code and BoltzTraP2 26.3.1", "known_error": "In our tests against HSE06 with spin–orbit coupling, r²SCAN's mean masses were 8% off for the electrons of 12 semiconductors and 13% off for the holes of nine, which were mostly too light."}, "notes": ["A carrier's mass is the harmonic mean over directions.", "The distance to the next band is the least at one k-point, among the states within 0.1 eV of the edge.", "The remaining notes are on the crystal's structure and ground state.", "The gap in r²SCAN is typically 20 to 30% too narrow, by our tests."], "values": {"electron_mass_mₑ": 0.76, "electron_masses_by_direction_mₑ": {"along b": 0.56, "along c": 0.74, "along a": 1.2}, "electron_density_of_states_mass_mₑ": 0.76, "effective_density_of_conduction_states_at_300_K_per_cm3": 1.7e+19, "conduction_bottom_at": "Γ", "distance_to_the_next_conduction_band_eV": 0.06, "hole_mass_mₑ": 2.1, "hole_masses_by_direction_mₑ": {"along c": 1.1, "along b": 2.1, "along a": 9.2}, "hole_density_of_states_mass_mₑ": 3.7, "effective_density_of_valence_states_at_300_K_per_cm3": 1.8e+20, "valence_top_at": "Γ", "distance_to_the_next_valence_band_eV": 0.0}, "structure": {"cell": {"a": 8.761, "b": 5.343, "c": 6.832}, "sites": [["K", "4c", 0.188, 0.25, 0.1529], ["Si", "4c", 0.0463, 0.25, 0.6533], ["H", "4c", 0.3745, 0.25, 0.8051], ["H", "8d", 0.0794, 0.0408, 0.8033]], "relaxed_in": "r²SCAN", "starting_structure": "a measured one from the Crystallography Open Database"}, "ground_state": {"method": "r²SCAN", "program": "dft", "energy_above_hull_meV_per_atom": 40, "magnetic_order": "none"}, "run_times": {"this_property": ["r²SCAN single point with band energies, 5 runs (20 atoms, 36 k-points): from 6 s (bands at 39 k-points) to 12 s (bands at 320 k-points) on 16 vCPUs (AMD EPYC), summing to 47 s.", "r²SCAN single point with band energies (20 atoms, 36 k-points, bands at 19 k-points): 15 s on 4 vCPUs (AMD EPYC).", "BoltzTraP2, band interpolation and Boltzmann transport (20 atoms, 6 bands, 447 irreducible k-points): 10 s on 4 vCPUs (Intel Xeon).", "Together these used 14 vCPU-minutes."]}}